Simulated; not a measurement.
{"series": "recombinative desorption, as the site's atoms change (reaction: Cl* + H* → HCl(g); crystal: Si; face: (001)-2×1 with rebonded SB steps; cover of the other sites: H; site: the two atoms of the upper terrace's last dimer)", "what_changes": "the site's atoms", "about": "These values are gathered from the members' own records, and the series may have further members that aren't given here. A pair of members is compared in the methods that have both. The methods disagree on it if two put it in opposite orders, each by more than any stated margin, and it's otherwise too close to tell if one is within that margin. Signs are counted likewise. A percentage is null where the mean size is within the margin. Agreement between methods doesn't show that they're right.", "quantities": [{"quantity": "the largest rise on the whole way from the reactants to the products, any desorption included, in eV", "methods_and_checks": ["Plane-wave PAW DFT on slabs in the DFT code, with no zero-point terms. A learned potential proposed the structures, r²SCAN+rVV10 converged them, and any other method is a single point on those. This sort of step missed our check against measurements. Against 6 measured barriers to the desorption of H₂ from Si, Ge and diamond, and of HCl and HBr from Ge, with zero-point terms added and the lowest of our mechanisms for each, r²SCAN+rVV10 was off by 0.33 eV on average (15% of their mean size), and too high in 4. On the same structures the error was 0.34 eV (15%) in HSE06-D3(BJ), 0.43 eV (19%) in rev-vdW-DF2, 0.49 eV (21%) in RPBE. Of 8 differences over 0.3 eV between those cases, r²SCAN+rVV10 had the right sign in 8, and was off by 0.63 eV (39%) on average. Most of the references rest on desorption peaks with an assumed prefactor, and are uncertain by about 15%. The largest misses, on diamond, are each for one mechanism. RPBE has no dispersion term, so can put a state that dispersion binds, as it does a large adsorbed molecule, far too high. The methods' agreement is therefore also counted without it. A value “on a cluster” is a hybrid's on the slab, corrected to the named method on a cluster that is cut from it, and so isn't independent of that hybrid's."], "members": [{"member": "at the two atoms of the upper terrace's last dimer (Ge–Cl and Ge–H)", "note": "No saddle was found.", "r²SCAN+rVV10": 2.18, "CCSD(T) on a cluster": 2.08, "HSE06-D3(BJ)": 2.15, "rev-vdW-DF2": 1.85, "RPBE": 1.58, "ωB97M-V on a cluster": 2.25}, {"member": "at the two atoms of the upper terrace's last dimer (Si–Cl and Ge–H)", "note": "No saddle was found.", "r²SCAN+rVV10": 2.64, "CCSD(T) on a cluster": 2.58, "HSE06-D3(BJ)": 2.61, "rev-vdW-DF2": 2.33, "RPBE": 2.05, "ωB97M-V on a cluster": 2.74}, {"member": "at the two atoms of the upper terrace's last dimer (Si–Cl and Si–H)", "note": "Its own record lists a doubt. In one of its states a bare dimer is flat, and the methods disagree on what that costs.", "r²SCAN+rVV10": 2.94, "HSE06-D3(BJ)": 2.9, "rev-vdW-DF2": 2.74, "RPBE": 2.5}], "agreement": {"margin": 0.03, "all methods but CCSD(T) on a cluster and RPBE and ωB97M-V on a cluster": {"on_each_member's_sign": {"agree": 3, "disagree": 0}, "on_each_pair's_order": {"agree": 3, "disagree": 0}}, "all methods": {"on_each_member's_sign": {"agree": 3, "disagree": 0}, "on_each_pair's_order": {"agree": 3, "disagree": 0}}, "HSE06-D3(BJ) against r²SCAN+rVV10": {"on_each_member's_sign": {"agree": 3, "disagree": 0}, "on_each_pair's_order": {"agree": 3, "disagree": 0}, "mean_difference": -0.0333, "mean_absolute_difference_as_percent_of_the_mean_size": 1.3, "mean_absolute_difference_in_changes_between_members_as_percent_of_their_mean_size": 1.3}, "rev-vdW-DF2 against r²SCAN+rVV10": {"on_each_member's_sign": {"agree": 3, "disagree": 0}, "on_each_pair's_order": {"agree": 3, "disagree": 0}, "mean_difference": -0.28, "mean_absolute_difference_as_percent_of_the_mean_size": 10.8, "mean_absolute_difference_in_changes_between_members_as_percent_of_their_mean_size": 17.1}, "RPBE against r²SCAN+rVV10": {"on_each_member's_sign": {"agree": 3, "disagree": 0}, "on_each_pair's_order": {"agree": 3, "disagree": 0}, "mean_difference": -0.543, "mean_absolute_difference_as_percent_of_the_mean_size": 21.0, "mean_absolute_difference_in_changes_between_members_as_percent_of_their_mean_size": 21.1}, "CCSD(T) on a cluster against r²SCAN+rVV10": {"on_each_member's_sign": {"agree": 2, "disagree": 0}, "on_each_pair's_order": {"agree": 1, "disagree": 0}, "mean_difference": -0.08, "mean_absolute_difference_as_percent_of_the_mean_size": 3.3, "mean_absolute_difference_in_changes_between_members_as_percent_of_their_mean_size": 8.7}, "ωB97M-V on a cluster against r²SCAN+rVV10": {"on_each_member's_sign": {"agree": 2, "disagree": 0}, "on_each_pair's_order": {"agree": 1, "disagree": 0}, "mean_difference": 0.085, "mean_absolute_difference_as_percent_of_the_mean_size": 3.5, "mean_absolute_difference_in_changes_between_members_as_percent_of_their_mean_size": 6.5}}}, {"quantity": "the reaction energy, in eV", "methods_and_checks": ["Plane-wave PAW DFT on slabs in the DFT code, with no zero-point terms. A learned potential proposed the structures, r²SCAN+rVV10 converged them, and any other method is a single point on those. This sort of step missed our check against measurements. Against 6 measured barriers to the desorption of H₂ from Si, Ge and diamond, and of HCl and HBr from Ge, with zero-point terms added and the lowest of our mechanisms for each, r²SCAN+rVV10 was off by 0.33 eV on average (15% of their mean size), and too high in 4. On the same structures the error was 0.34 eV (15%) in HSE06-D3(BJ), 0.43 eV (19%) in rev-vdW-DF2, 0.49 eV (21%) in RPBE. Of 8 differences over 0.3 eV between those cases, r²SCAN+rVV10 had the right sign in 8, and was off by 0.63 eV (39%) on average. Most of the references rest on desorption peaks with an assumed prefactor, and are uncertain by about 15%. The largest misses, on diamond, are each for one mechanism. RPBE has no dispersion term, so can put a state that dispersion binds, as it does a large adsorbed molecule, far too high. The methods' agreement is therefore also counted without it. A value “on a cluster” is a hybrid's on the slab, corrected to the named method on a cluster that is cut from it, and so isn't independent of that hybrid's."], "members": [{"member": "at the two atoms of the upper terrace's last dimer (Ge–Cl and Ge–H)", "r²SCAN+rVV10": 2.18, "CCSD(T) on a cluster": 2.08, "HSE06-D3(BJ)": 2.15, "rev-vdW-DF2": 1.85, "RPBE": 1.58, "ωB97M-V on a cluster": 2.25}, {"member": "at the two atoms of the upper terrace's last dimer (Si–Cl and Ge–H)", "r²SCAN+rVV10": 2.64, "CCSD(T) on a cluster": 2.58, "HSE06-D3(BJ)": 2.61, "rev-vdW-DF2": 2.33, "RPBE": 2.05, "ωB97M-V on a cluster": 2.74}, {"member": "at the two atoms of the upper terrace's last dimer (Si–Cl and Si–H)", "note": "Its own record lists a doubt. In one of its states a bare dimer is flat, and the methods disagree on what that costs.", "r²SCAN+rVV10": 2.94, "HSE06-D3(BJ)": 2.9, "rev-vdW-DF2": 2.74, "RPBE": 2.5}], "agreement": {"margin": 0.03, "all methods but CCSD(T) on a cluster and RPBE and ωB97M-V on a cluster": {"on_each_member's_sign": {"agree": 3, "disagree": 0}, "on_each_pair's_order": {"agree": 3, "disagree": 0}}, "all methods": {"on_each_member's_sign": {"agree": 3, "disagree": 0}, "on_each_pair's_order": {"agree": 3, "disagree": 0}}, "HSE06-D3(BJ) against r²SCAN+rVV10": {"on_each_member's_sign": {"agree": 3, "disagree": 0}, "on_each_pair's_order": {"agree": 3, "disagree": 0}, "mean_difference": -0.0333, "mean_absolute_difference_as_percent_of_the_mean_size": 1.3, "mean_absolute_difference_in_changes_between_members_as_percent_of_their_mean_size": 1.3}, "rev-vdW-DF2 against r²SCAN+rVV10": {"on_each_member's_sign": {"agree": 3, "disagree": 0}, "on_each_pair's_order": {"agree": 3, "disagree": 0}, "mean_difference": -0.28, "mean_absolute_difference_as_percent_of_the_mean_size": 10.8, "mean_absolute_difference_in_changes_between_members_as_percent_of_their_mean_size": 17.1}, "RPBE against r²SCAN+rVV10": {"on_each_member's_sign": {"agree": 3, "disagree": 0}, "on_each_pair's_order": {"agree": 3, "disagree": 0}, "mean_difference": -0.543, "mean_absolute_difference_as_percent_of_the_mean_size": 21.0, "mean_absolute_difference_in_changes_between_members_as_percent_of_their_mean_size": 21.1}, "CCSD(T) on a cluster against r²SCAN+rVV10": {"on_each_member's_sign": {"agree": 2, "disagree": 0}, "on_each_pair's_order": {"agree": 1, "disagree": 0}, "mean_difference": -0.08, "mean_absolute_difference_as_percent_of_the_mean_size": 3.3, "mean_absolute_difference_in_changes_between_members_as_percent_of_their_mean_size": 8.7}, "ωB97M-V on a cluster against r²SCAN+rVV10": {"on_each_member's_sign": {"agree": 2, "disagree": 0}, "on_each_pair's_order": {"agree": 1, "disagree": 0}, "mean_difference": 0.085, "mean_absolute_difference_as_percent_of_the_mean_size": 3.5, "mean_absolute_difference_in_changes_between_members_as_percent_of_their_mean_size": 6.5}}}]}